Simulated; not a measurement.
{"formula": "Mg2C3", "space_group": "C2/m", "property": "Seebeck coefficient against doping and temperature", "of": {"carriers": "holes"}, "method": {"name": "Boltzmann equation at a constant relaxation time, on r²SCAN's bands with spin–orbit coupling", "program": "The DFT code and BoltzTraP2 26.3.1"}, "notes": ["BoltzTraP2 interpolated the bands from 616 k-points that symmetry leaves distinct, and misses further points near the edges by about 1 meV.", "Each mass is that of one parabolic band with as many holes and the same conductivity or Seebeck coefficient.", "The values without an axis are for grains of all orientations side by side. In so low a symmetry the axes are the conductivity's principal ones, which are found anew at each doping and temperature.", "While one sign of carrier conducts, the coefficient depends on how the relaxation time changes with energy, and not on its length. The second set of values has scattering in proportion to the density of states, which in doped crystals missed measurements by more, nearly always falling short, and sometimes had the wrong sign.", "Doping only moves the Fermi level in the static crystal's bands, which is crude at 10²¹ per cm³. Phonon drag and polarons are left out, and whether the crystal can be so doped or so heated isn't calculated.", "The remaining notes are on the crystal's structure and ground state.", "The gap in r²SCAN is typically 20 to 30% too narrow, by our tests."], "caution": "Some of these results are doubtful; see the notes after them.", "structure": {"cell": {"a": 4.773, "b": 4.678, "c": 5.012, "beta": 104.31}, "sites": [["Mg", "4i", 0.3083, 0, 0.6984], ["C", "2a", 0, 0, 0], ["C", "4i", 0.1957, 0, 0.2386]], "relaxed_in": "r²SCAN", "starting_structure": "a calculated one from the Materials Cloud three-dimensional crystals database, as copied in the data set Massive Atomic Diversity"}, "values": {"net_doping_per_cm3": [1e+18, 1e+19, 1e+20, 1e+21], "seebeck_coefficient_microvolt_per_K": {"300 K": [581, 383, 190, 87], "600 K": [694, 496, 304, 159], "900 K": [778, 580, 385, 211]}, "seebeck_coefficient_with_scattering_by_density_of_states_microvolt_per_K": {"300 K": [554, 356, 163, -21], "600 K": [619, 421, 224, 46], "900 K": [676, 478, 281, 106]}, "seebeck_coefficient_by_axis_microvolt_per_K": {"best conducting": {"300 K": [574, 376, 184, 80], "600 K": [680, 482, 290, 145], "900 K": [760, 562, 367, 196]}, "second": {"300 K": [588, 390, 195, 77], "600 K": [692, 494, 300, 208], "900 K": [777, 579, 384, 249]}, "third": {"300 K": [611, 413, 216, 128], "600 K": [759, 561, 368, 153], "900 K": [834, 636, 439, 213]}}, "conductivity_over_relaxation_time_1e18_per_ohm_m_s": {"300 K": [0.023, 0.23, 2.3, 22], "600 K": [0.022, 0.22, 2.2, 20], "900 K": [0.02, 0.2, 2.0, 19]}, "conductivity_over_relaxation_time_by_axis_1e18_per_ohm_m_s": {"best conducting": {"300 K": [0.048, 0.48, 4.8, 42], "600 K": [0.043, 0.43, 4.3, 36], "900 K": [0.036, 0.36, 3.6, 32]}, "second": {"300 K": [0.014, 0.14, 1.4, 14], "600 K": [0.014, 0.14, 1.4, 12], "900 K": [0.012, 0.12, 1.2, 13]}, "third": {"300 K": [0.0068, 0.069, 0.76, 11], "600 K": [0.0097, 0.097, 1.0, 12], "900 K": [0.012, 0.12, 1.2, 11]}}, "undoped_seebeck_coefficient_microvolt_per_K": {"900 K": -488}, "undoped_seebeck_coefficient_with_scattering_by_density_of_states_microvolt_per_K": {"900 K": -902}, "undoped_seebeck_coefficient_by_axis_microvolt_per_K": {"best conducting": {"900 K": -523}, "second": {"900 K": -498}, "third": {"900 K": -374}}, "undoped_conductivity_over_relaxation_time_1e18_per_ohm_m_s": {"900 K": 9.2e-05}, "undoped_conductivity_over_relaxation_time_by_axis_1e18_per_ohm_m_s": {"best conducting": {"900 K": 0.00016}, "second": {"900 K": 5.6e-05}, "third": {"900 K": 5.6e-05}}, "undoped_carriers_of_each_sign_per_cm3": {"900 K": 1400000000000000.0}, "fermi_level_below_the_valence_band_top_eV": {"300 K": [-0.11, -0.05, 0.02, 0.17], "600 K": [-0.28, -0.16, -0.04, 0.13], "900 K": [-0.48, -0.3, -0.12, 0.09]}, "conductivity_mass_in_electron_masses": {"300 K": [1.2, 1.2, 1.2, 1.3], "600 K": [1.3, 1.3, 1.3, 1.4], "900 K": [1.4, 1.4, 1.4, 1.5]}, "seebeck_mass_in_electron_masses": {"300 K": [2.0, 2.0, 1.9, 3.1], "600 K": [2.4, 2.4, 2.4, 3.3], "900 K": [3.0, 3.0, 3.1, 3.5]}, "highest_power_factor_over_relaxation_time_1e10_W_per_m_K2_s": {"300 K": 17, "600 K": 51, "900 K": 84}, "doping_at_that_power_factor_per_cm3": {"300 K": 1e+21, "600 K": 1e+21, "900 K": 1e+21}, "seebeck_coefficient_at_that_power_factor_microvolt_per_K": {"300 K": 87, "600 K": 159, "900 K": 211}, "with_a_coefficient_of_at_least_100_microvolt_per_K": {"highest_power_factor_over_relaxation_time_1e10_W_per_m_K2_s": {"300 K": 9.4}, "doping_at_that_power_factor_per_cm3": {"300 K": 4e+20}, "seebeck_coefficient_at_that_power_factor_microvolt_per_K": {"300 K": 101}}, "gap_of_these_bands_eV": 1.86}, "ground_state": {"method": "r²SCAN", "program": "dft", "energy_above_hull_meV_per_atom": 112, "magnetic_order": "none"}, "notes_on_the_results": {"notes": ["The bands have a gap of 1.86 eV, against a gap of 1.86 eV without spin–orbit coupling.", "Within 0.3 eV of their top, the valence bands have maxima at the zone-boundary point k = (0, 0, 0.5) (one valley) and at a point near k = (0.41, 0.3, 0.22) (4 valleys, 0.18 eV lower). Here k is in the reciprocal axes of the conventional cell. Valleys with a barrier of under 15 meV between them count as one.", "The undoped values hang on the gap, and the coefficient above all on the assumption that electrons and holes have the same relaxation time. At 900 K they hold only for a perfect crystal, since a real one's defects can outnumber so few carriers. At 900 K the coefficient can be tens of μV/K off, since the sums count no state over 18 kT from the Fermi level. At 300 and 600 K the gap is too wide for the sums to give them.", "The highest power factor is sought among the dopings of 10¹⁷ to 10²¹ per cm³ that give the coefficient the carriers' own sign, and leave the Fermi level within 0.5 eV of the gap. At 300, 600 and 900 K it is still rising at one of those limits. At 300 K its coefficient is under 100 μV/K in size, so the carriers' own conduction of heat would leave a poor thermoelectric.", "The remaining notes are on the crystal's structure and ground state.", "Another structure of this formula, one from the Materials Project in space group Pnnm, lies 53 meV per atom below the crystal."], "on_the_method": {"known_error": "In our only tests with gaps over 1 eV in r²SCAN, on three oxides and TiCoSb, whose gaps reach 2.2 eV, it fell short of all 14 measured coefficients, typically by a third."}}, "run_times": {"this_property": ["r²SCAN+SOC single point with band energies, 3 runs (5 atoms, 192 k-points): from 6 s (bands at 199 k-points) to 6 s (bands at 151 k-points) on 16 vCPUs (AMD EPYC), summing to 18 s.", "BoltzTraP2, band interpolation and Boltzmann transport (5 atoms, 4 bands, 616 irreducible k-points): 18 s on 4 vCPUs (Intel Xeon).", "BoltzTraP2, band interpolation and search for valleys (5 atoms, 4 bands, 616 irreducible k-points): 12 s on 4 vCPUs (Intel Xeon).", "Together these used 6.8 vCPU-minutes."]}}